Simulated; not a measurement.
{"formula": "EuO", "space_group": "Fm-3m", "property": "relaxed structure and ground state", "method": {"name": "PBEsol", "program": "VASP 6.6.1", "in_general": "The crystal is relaxed with density functional theory in VASP, a plane-wave PAW code, using PBEsol, a GGA functional, with spin. DFT starts from a learned potential's guess (PET-MAD or PET-OMat) where that lies near the starting structure, and from the starting structure too where the guess goes far. A few collinear magnetic orders are tried wherever a moment survives, and the relaxation keeps the starting symmetry unless such an order lowers it. All this is at 0 K, for perfectly ordered crystals, without zero-point energy, spin–orbit coupling, a Hubbard U or long-range dispersion forces. VASP gives the energies, forces and stresses, and our own optimiser moves the atoms and the cell, with the stress corrected for the finite cutoff.", "caveats": ["The ground state's runs didn't search the filling of the open d or f shell, so a state of lower energy, perhaps with a gap, may have been missed."]}, "notes": ["Eu's 4f electrons are in the valence. Functionals often place such levels poorly, and we haven't tested PBEsol on them."], "values": {"volume_Å3_per_atom": 15.26, "density_g_per_cm3": 9.14, "formation_energy_eV_per_atom": -2.94, "band_gap_eV": 0.0, "magnetic_order": "ferromagnetic", "net_spin_moment_μB_per_formula_unit": 6.88, "largest_atomic_spin_moment_μB": 6.5}, "structure": {"cell": {"a": 4.961}, "sites": [["Eu", "4a", 0, 0, 0], ["O", "4b", 0.5, 0.5, 0.5]], "relaxed_in": "PBEsol", "starting_structure": "a measured one from the Crystallography Open Database", "before_relaxation": {"space_group": "Fm-3m", "cell": {"a": 5.144}, "sites": [["Eu", "4a", 0, 0, 0], ["O", "4b", 0.5, 0.5, 0.5]]}}, "measured": ["Measured at an unlisted temperature: a = 5.144 Å (Wyckoff, Crystal Structures, volume 1, 1963; COD 9008633). The relaxed volume is 10.3% smaller."], "notes_on_the_results": {"notes": ["Relaxed EuO: space group Fm-3m, 2 atoms in the primitive cell, 15.26 Å³ per atom, 9.14 g/cm³", "Neighbours: Eu has 6 O at 2.48 Å [EuO₆ octahedron]. O has 6 Eu at 2.48 Å. The shortest Eu–Eu distance is 3.51 Å.", "Formation energy: −2.940 eV per atom, from hcp Eu (space group P6_3/mmc, ferromagnetic in PBEsol; PBEsol puts this form 12 meV per atom lower than bcc Eu) and O₂ molecules.", "Magnetism: ferromagnetic, with a net moment of 6.88 μB per formula unit (μ₀M = 2.628 T). The pairs that O bridges at over 140° are Eu–O–Eu at 4.96 Å (180°). The moments within atomic spheres, whose radii are about 0.4 of each atom's shortest bond and so grow with it, are Eu 6.50, O −0.08 μB.", "This is the lowest state found from five collinear starts. On the structure relaxed from parallel spins, rougher runs with fewer k-points give the states these energies in meV per Eu, by the share of Eu–Eu pairs that are opposed: parallel, 0; 1/3 at 3.51 Å and 1/3 at 4.96 Å, +10.1; 2/3 at 3.51 Å and none at 4.96 Å, +27; half at 3.51 Å and all at 4.96 Å, +41. With each relaxed and with the full k-points, the best other state of short period lies 26 meV per Eu higher. An order that turns over less often, as with two layers up and two down, or unevenly, as with one spin in four, lies closer to parallel spins, at +9.5 meV per Eu with the full k-points, but isn't counted as the best other state. The list leaves out further states, from +42 up.", "Band gap (PBEsol): none, so it is a metal. The density of states at the Fermi level, averaged over about 0.1 eV, is 0.77 per eV per atom. Its spin polarisation is 83%, in favour of the majority spin."]}, "run_times": {"this_calculation": ["VASP, PBEsol single point, 8 runs (spin-polarised): from 13 s (2 atoms, 8×8×8 k-mesh, light settings) to 4.6 min (8 atoms, 1,024 k-points) on 16 vCPUs (AMD EPYC), summing to 8.1 min.", "The learned potential PET-OMat, finite-difference Hessian to precondition DFT's relaxation, 5 runs: from 8 s (2 atoms) to 9 s (4 atoms) on 4 vCPUs (AMD EPYC), summing to 44 s.", "VASP, PBEsol relaxation, 6 runs (spin-polarised, 3 steps): from 58 s (2 atoms, 11×11×11 k-mesh) to 3.2 min (8 atoms, 144 k-points) on 16 vCPUs, summing to 11 min.", "VASP, PBEsol single point with band energies (2 atoms, 16×16×16 k-mesh, bands at 132 k-points, spin-polarised): 25 s on 16 vCPUs (Intel Xeon).", "Together these used 5.2 vCPU-hours."]}}